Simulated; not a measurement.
{"formula": "C10H9AuBrNS", "space_group": "P-1", "property": "spin–orbit splittings at the band edges", "method": {"name": "r²SCAN with spin–orbit coupling", "program": "dft", "known_error": "In our tests on 11 semiconductors with no atom heavier than tellurium, r²SCAN's split-off energies were typically 5% under the measured ones (in Carrier and Wei, arXiv:cond-mat/0403409), while its gaps are usually too narrow, and its spin splittings have had only one test against measurement (Sakano et al., arXiv:1205.3005)."}, "notes": ["The bands, and so the gap, were made self-consistent with spin–orbit coupling, with no atom moved.", "The crystal has an inversion, which with time reversal keeps every level twofold, so no band's spins are split.", "Coordinates of k are in the reciprocal axes of the conventional cell.", "The remaining notes are on the crystal's structure and ground state.", "In a crystal of molecules, the gap in r²SCAN+rVV10 was typically 35 to 45% narrower than by G₀W₀ in our tests."], "caution": "The crystal's structure or ground state is in some doubt; see the notes after the results.", "structure": {"cell": {"a": 7.678, "b": 7.856, "c": 9.624, "alpha": 97.52, "beta": 94.46, "gamma": 110.45}, "sites": [["N", "2i", 0.0569, 0.3121, 0.1644], ["H", "2i", 0.0399, 0.8425, 0.6773], ["H", "2i", 0.0614, 0.8437, 0.3075], ["H", "2i", 0.071, 0.4582, 0.664], ["H", "2i", 0.1504, 0.3692, 0.3783], ["H", "2i", 0.2796, -0.0136, 0.8451], ["H", "2i", 0.3301, 0.8272, 0.5965], ["H", "2i", 0.3713, 0.6069, 0.5841], ["H", "2i", 0.3537, 0.1028, 0.2995], ["H", "2i", 0.4613, 0.1745, 0.0711], ["Au", "2i", 0.4279, 0.6176, 0.2597], ["C", "2i", 0.0159, 0.3022, 0.3109], ["C", "2i", 0.0059, 0.7673, 0.0798], ["C", "2i", 0.0673, 0.8069, 0.9502], ["C", "2i", 0.109, 0.8722, 0.2071], ["C", "2i", 0.1177, 0.6032, 0.6541], ["C", "2i", 0.2099, 0.4386, 0.132], ["C", "2i", 0.2323, 0.9535, 0.9449], ["C", "2i", 0.2817, 0.6837, 0.6099], ["C", "2i", 0.2731, 1.0182, 0.2014], ["C", "2i", 0.3332, 0.0586, 0.0721], ["S", "2i", 0.2066, 0.4181, 0.9523], ["Br", "2i", 0.2909, 0.1758, 0.5889]], "relaxed_in": "r²SCAN+rVV10", "starting_structure": "a measured one from the Crystallography Open Database"}, "values": {"r²SCAN_gap_without_the_coupling_eV": 3.18, "r²SCAN_gap_with_the_coupling_eV": 3.1, "valence_top_at": "near k = (0.29, −0.5, 0.13)", "conduction_bottom_at": "near k = (0.33, −0.5, 0.42)", "valence_spin_splitting_meV": 0, "valence_spin_splitting_coefficient_α_eV_Å": 0, "conduction_spin_splitting_meV": 0, "conduction_spin_splitting_coefficient_α_eV_Å": 0}, "ground_state": {"method": "r²SCAN+rVV10", "program": "dft", "energy_above_hull_meV_per_atom": 246, "magnetic_order": "none"}, "notes_on_the_results": {"notes": ["Without the coupling, neither edge is a threefold level that lies clear of the other bands, so no split-off energy is given.", "The remaining notes are on the crystal's structure and ground state.", "The crystal's relaxation moved far from the starting structure."]}, "run_times": {"this_property": ["r²SCAN single point, 2 runs (46 atoms): 6 s (18 k-points) and 24 s (80 k-points) on 16 vCPUs.", "r²SCAN single point with band energies, 3 runs (46 atoms, 18 k-points): from 11 s (bands at 45 k-points) to 14 s (bands at 108 k-points) on 16 vCPUs, summing to 38 s.", "r²SCAN+SOC single point with band energies (46 atoms, 18 k-points, with a search for the band edges over many further k-points): 17 s on 16 vCPUs (AMD EPYC).", "Together these used 23 vCPU-minutes."]}}